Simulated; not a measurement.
{"series": "H going under Ru(10-10)", "what_changes": "the coverage", "about": "These values are gathered from the members' own records, and the series may have further members that aren't given here. A pair of members is compared in the methods that have both. The methods disagree on it if two put it in opposite orders, each by more than any stated margin, and it's otherwise too close to tell if one is within that margin. Signs are counted likewise. A percentage is null where the mean size is within the margin. Agreement between methods doesn't show that they're right.", "quantities": [{"quantity": "the shallow state's energy over that on the face, in eV", "methods_and_checks": ["Plane-wave PAW DFT in VASP 6.6.1, with its usual datasets at 450 eV. rev-vdW-DF2 made the structures, from the proposals of the learned potential PET-MAD. RPBE, BEEF-vdW and r²SCAN+rVV10 are single points on those, with all lengths scaled to each one's own lattice. The face is an ideal one, in a small cell with no other defect, and energies are electronic unless they say otherwise. The shallow zone is the first 2 to 3 Å under the face, and the deep one the next as many. The values are for one atom going under, while any others stay on the face. Our check against measurements, mostly quoted ones, had only lone atoms in pure metals, with no halogen and only two on a lattice site. It added the interstitials' zero-point energies. For the deepest H's energy against the enthalpy of solution in the bulk, in 14 cases (H), rev-vdW-DF2 was off by a mean 0.11 eV (24% of their mean size), and by 21% in the changes between them, which met our mark. The first figure is 42% in RPBE, 52% in BEEF-vdW and 23% in r²SCAN+rVV10. For the face's state against the deepest, beside the enthalpy of segregation, in 15 cases (C, S, Si and H), rev-vdW-DF2 was off by a mean 0.29 eV (23% of their mean size), and by 56% in the changes between them, which missed our mark. The first figure is 25% in RPBE, 25% in BEEF-vdW and 30% in r²SCAN+rVV10. Those on a lattice site were off by 0.70 eV (50%) and 0.75 eV (79%), against measurements that we had marked beforehand as weak. For the barriers against measured ones, most of which are of diffusion in the bulk and were set beside the inner hop's, in 15 cases (C, H, N and O), rev-vdW-DF2 was off by a mean 0.24 eV (18% of their mean size), and by 34% in the changes between them, which missed our mark. The first figure is 17% in RPBE, 19% in BEEF-vdW and 19% in r²SCAN+rVV10."], "members": [{"member": "1.4 on each nm²", "rev-vdW-DF2": 1.06, "RPBE": 0.99, "BEEF-vdW": 1.0, "r²SCAN+rVV10": 1.09}, {"member": "10.1 on each nm²", "rev-vdW-DF2": 0.9, "RPBE": 0.82, "BEEF-vdW": 0.82, "r²SCAN+rVV10": 0.92}, {"member": "14.4 on each nm²", "rev-vdW-DF2": 0.82, "RPBE": 0.76, "BEEF-vdW": 0.74, "r²SCAN+rVV10": 0.83}], "agreement": {"margin": 0.05, "all methods": {"on_each_member's_sign": {"agree": 3, "disagree": 0}, "on_each_pair's_order": {"agree": 3, "disagree": 0}}, "RPBE against rev-vdW-DF2": {"on_each_member's_sign": {"agree": 3, "disagree": 0}, "on_each_pair's_order": {"agree": 3, "disagree": 0}, "mean_difference": -0.07, "mean_absolute_difference_as_percent_of_the_mean_size": 7.6, "mean_absolute_difference_in_changes_between_members_as_percent_of_their_mean_size": 8.3}, "BEEF-vdW against rev-vdW-DF2": {"on_each_member's_sign": {"agree": 3, "disagree": 0}, "on_each_pair's_order": {"agree": 3, "disagree": 0}, "mean_difference": -0.0733, "mean_absolute_difference_as_percent_of_the_mean_size": 7.9, "mean_absolute_difference_in_changes_between_members_as_percent_of_their_mean_size": 8.3}, "r²SCAN+rVV10 against rev-vdW-DF2": {"on_each_member's_sign": {"agree": 3, "disagree": 0}, "on_each_pair's_order": {"agree": 3, "disagree": 0}, "mean_difference": 0.02, "mean_absolute_difference_as_percent_of_the_mean_size": 2.2, "mean_absolute_difference_in_changes_between_members_as_percent_of_their_mean_size": 8.3}}}, {"quantity": "the deep state's energy over that on the face, in eV", "methods_and_checks": ["Plane-wave PAW DFT in VASP 6.6.1, with its usual datasets at 450 eV. rev-vdW-DF2 made the structures, from the proposals of the learned potential PET-MAD. RPBE, BEEF-vdW and r²SCAN+rVV10 are single points on those, with all lengths scaled to each one's own lattice. The face is an ideal one, in a small cell with no other defect, and energies are electronic unless they say otherwise. The shallow zone is the first 2 to 3 Å under the face, and the deep one the next as many. The values are for one atom going under, while any others stay on the face. Our check against measurements, mostly quoted ones, had only lone atoms in pure metals, with no halogen and only two on a lattice site. It added the interstitials' zero-point energies. For the deepest H's energy against the enthalpy of solution in the bulk, in 14 cases (H), rev-vdW-DF2 was off by a mean 0.11 eV (24% of their mean size), and by 21% in the changes between them, which met our mark. The first figure is 42% in RPBE, 52% in BEEF-vdW and 23% in r²SCAN+rVV10. For the face's state against the deepest, beside the enthalpy of segregation, in 15 cases (C, S, Si and H), rev-vdW-DF2 was off by a mean 0.29 eV (23% of their mean size), and by 56% in the changes between them, which missed our mark. The first figure is 25% in RPBE, 25% in BEEF-vdW and 30% in r²SCAN+rVV10. Those on a lattice site were off by 0.70 eV (50%) and 0.75 eV (79%), against measurements that we had marked beforehand as weak. For the barriers against measured ones, most of which are of diffusion in the bulk and were set beside the inner hop's, in 15 cases (C, H, N and O), rev-vdW-DF2 was off by a mean 0.24 eV (18% of their mean size), and by 34% in the changes between them, which missed our mark. The first figure is 17% in RPBE, 19% in BEEF-vdW and 19% in r²SCAN+rVV10."], "members": [{"member": "1.4 on each nm²", "rev-vdW-DF2": 0.96, "RPBE": 0.9, "BEEF-vdW": 0.9, "r²SCAN+rVV10": 0.98}, {"member": "10.1 on each nm²", "rev-vdW-DF2": 0.82, "RPBE": 0.74, "BEEF-vdW": 0.74, "r²SCAN+rVV10": 0.82}, {"member": "14.4 on each nm²", "rev-vdW-DF2": 0.73, "RPBE": 0.68, "BEEF-vdW": 0.66, "r²SCAN+rVV10": 0.73}], "agreement": {"margin": 0.05, "all methods": {"on_each_member's_sign": {"agree": 3, "disagree": 0}, "on_each_pair's_order": {"agree": 3, "disagree": 0}}, "RPBE against rev-vdW-DF2": {"on_each_member's_sign": {"agree": 3, "disagree": 0}, "on_each_pair's_order": {"agree": 3, "disagree": 0}, "mean_difference": -0.0633, "mean_absolute_difference_as_percent_of_the_mean_size": 7.6, "mean_absolute_difference_in_changes_between_members_as_percent_of_their_mean_size": 13.0}, "BEEF-vdW against rev-vdW-DF2": {"on_each_member's_sign": {"agree": 3, "disagree": 0}, "on_each_pair's_order": {"agree": 3, "disagree": 0}, "mean_difference": -0.07, "mean_absolute_difference_as_percent_of_the_mean_size": 8.4, "mean_absolute_difference_in_changes_between_members_as_percent_of_their_mean_size": 8.7}, "r²SCAN+rVV10 against rev-vdW-DF2": {"on_each_member's_sign": {"agree": 3, "disagree": 0}, "on_each_pair's_order": {"agree": 3, "disagree": 0}, "mean_difference": 0.00667, "mean_absolute_difference_as_percent_of_the_mean_size": 0.8, "mean_absolute_difference_in_changes_between_members_as_percent_of_their_mean_size": 8.7}}}, {"quantity": "the barrier from the face to the shallow state, in eV", "methods_and_checks": ["Plane-wave PAW DFT in VASP 6.6.1, with its usual datasets at 450 eV. rev-vdW-DF2 made the structures, from the proposals of the learned potential PET-MAD. RPBE, BEEF-vdW and r²SCAN+rVV10 are single points on those, with all lengths scaled to each one's own lattice. The face is an ideal one, in a small cell with no other defect, and energies are electronic unless they say otherwise. The shallow zone is the first 2 to 3 Å under the face, and the deep one the next as many. The values are for one atom going under, while any others stay on the face. Our check against measurements, mostly quoted ones, had only lone atoms in pure metals, with no halogen and only two on a lattice site. It added the interstitials' zero-point energies. For the deepest H's energy against the enthalpy of solution in the bulk, in 14 cases (H), rev-vdW-DF2 was off by a mean 0.11 eV (24% of their mean size), and by 21% in the changes between them, which met our mark. The first figure is 42% in RPBE, 52% in BEEF-vdW and 23% in r²SCAN+rVV10. For the face's state against the deepest, beside the enthalpy of segregation, in 15 cases (C, S, Si and H), rev-vdW-DF2 was off by a mean 0.29 eV (23% of their mean size), and by 56% in the changes between them, which missed our mark. The first figure is 25% in RPBE, 25% in BEEF-vdW and 30% in r²SCAN+rVV10. Those on a lattice site were off by 0.70 eV (50%) and 0.75 eV (79%), against measurements that we had marked beforehand as weak. For the barriers against measured ones, most of which are of diffusion in the bulk and were set beside the inner hop's, in 15 cases (C, H, N and O), rev-vdW-DF2 was off by a mean 0.24 eV (18% of their mean size), and by 34% in the changes between them, which missed our mark. The first figure is 17% in RPBE, 19% in BEEF-vdW and 19% in r²SCAN+rVV10."], "members": [{"member": "1.4 on each nm²", "rev-vdW-DF2": 1.19, "RPBE": 1.12, "BEEF-vdW": 1.13, "r²SCAN+rVV10": 1.22}, {"member": "10.1 on each nm²", "rev-vdW-DF2": 1.04, "RPBE": 0.96, "BEEF-vdW": 0.96, "r²SCAN+rVV10": 1.06}, {"member": "14.4 on each nm²", "rev-vdW-DF2": 1.19, "RPBE": 1.13, "BEEF-vdW": 1.1, "r²SCAN+rVV10": 1.2}], "agreement": {"margin": 0.05, "all methods": {"on_each_member's_sign": {"agree": 3, "disagree": 0}, "on_each_pair's_order": {"agree": 2, "disagree": 0, "too_close_to_tell": 1}}, "RPBE against rev-vdW-DF2": {"on_each_member's_sign": {"agree": 3, "disagree": 0}, "on_each_pair's_order": {"agree": 2, "disagree": 0, "too_close_to_tell": 1}, "mean_difference": -0.07, "mean_absolute_difference_as_percent_of_the_mean_size": 6.1, "mean_absolute_difference_in_changes_between_members_as_percent_of_their_mean_size": 13.3}, "BEEF-vdW against rev-vdW-DF2": {"on_each_member's_sign": {"agree": 3, "disagree": 0}, "on_each_pair's_order": {"agree": 2, "disagree": 0, "too_close_to_tell": 1}, "mean_difference": -0.0767, "mean_absolute_difference_as_percent_of_the_mean_size": 6.7, "mean_absolute_difference_in_changes_between_members_as_percent_of_their_mean_size": 20.0}, "r²SCAN+rVV10 against rev-vdW-DF2": {"on_each_member's_sign": {"agree": 3, "disagree": 0}, "on_each_pair's_order": {"agree": 2, "disagree": 0, "too_close_to_tell": 1}, "mean_difference": 0.02, "mean_absolute_difference_as_percent_of_the_mean_size": 1.8, "mean_absolute_difference_in_changes_between_members_as_percent_of_their_mean_size": 13.3}}}, {"quantity": "the barrier from the shallow state to the deep state, in eV", "methods_and_checks": ["Plane-wave PAW DFT in VASP 6.6.1, with its usual datasets at 450 eV. rev-vdW-DF2 made the structures, from the proposals of the learned potential PET-MAD. RPBE, BEEF-vdW and r²SCAN+rVV10 are single points on those, with all lengths scaled to each one's own lattice. The face is an ideal one, in a small cell with no other defect, and energies are electronic unless they say otherwise. The shallow zone is the first 2 to 3 Å under the face, and the deep one the next as many. The values are for one atom going under, while any others stay on the face. Our check against measurements, mostly quoted ones, had only lone atoms in pure metals, with no halogen and only two on a lattice site. It added the interstitials' zero-point energies. For the deepest H's energy against the enthalpy of solution in the bulk, in 14 cases (H), rev-vdW-DF2 was off by a mean 0.11 eV (24% of their mean size), and by 21% in the changes between them, which met our mark. The first figure is 42% in RPBE, 52% in BEEF-vdW and 23% in r²SCAN+rVV10. For the face's state against the deepest, beside the enthalpy of segregation, in 15 cases (C, S, Si and H), rev-vdW-DF2 was off by a mean 0.29 eV (23% of their mean size), and by 56% in the changes between them, which missed our mark. The first figure is 25% in RPBE, 25% in BEEF-vdW and 30% in r²SCAN+rVV10. Those on a lattice site were off by 0.70 eV (50%) and 0.75 eV (79%), against measurements that we had marked beforehand as weak. For the barriers against measured ones, most of which are of diffusion in the bulk and were set beside the inner hop's, in 15 cases (C, H, N and O), rev-vdW-DF2 was off by a mean 0.24 eV (18% of their mean size), and by 34% in the changes between them, which missed our mark. The first figure is 17% in RPBE, 19% in BEEF-vdW and 19% in r²SCAN+rVV10."], "members": [{"member": "1.4 on each nm²", "rev-vdW-DF2": 0.61, "RPBE": 0.59, "BEEF-vdW": 0.59, "r²SCAN+rVV10": 0.64}, {"member": "10.1 on each nm²", "rev-vdW-DF2": 0.65, "RPBE": 0.63, "BEEF-vdW": 0.64, "r²SCAN+rVV10": 0.67}, {"member": "14.4 on each nm²", "rev-vdW-DF2": 0.69, "RPBE": 0.66, "BEEF-vdW": 0.67, "r²SCAN+rVV10": 0.72}], "agreement": {"margin": 0.05, "all methods": {"on_each_member's_sign": {"agree": 3, "disagree": 0}, "on_each_pair's_order": {"agree": 1, "disagree": 0, "too_close_to_tell": 2}}, "RPBE against rev-vdW-DF2": {"on_each_member's_sign": {"agree": 3, "disagree": 0}, "on_each_pair's_order": {"agree": 1, "disagree": 0, "too_close_to_tell": 2}, "mean_difference": -0.0233, "mean_absolute_difference_as_percent_of_the_mean_size": 3.6, "mean_absolute_difference_in_changes_between_members_as_percent_of_their_mean_size": 12.5}, "BEEF-vdW against rev-vdW-DF2": {"on_each_member's_sign": {"agree": 3, "disagree": 0}, "on_each_pair's_order": {"agree": 1, "disagree": 0, "too_close_to_tell": 2}, "mean_difference": -0.0167, "mean_absolute_difference_as_percent_of_the_mean_size": 2.6, "mean_absolute_difference_in_changes_between_members_as_percent_of_their_mean_size": 12.5}, "r²SCAN+rVV10 against rev-vdW-DF2": {"on_each_member's_sign": {"agree": 3, "disagree": 0}, "on_each_pair's_order": {"agree": 1, "disagree": 0, "too_close_to_tell": 2}, "mean_difference": 0.0267, "mean_absolute_difference_as_percent_of_the_mean_size": 4.1, "mean_absolute_difference_in_changes_between_members_as_percent_of_their_mean_size": 12.5}}}]}